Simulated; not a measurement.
{"film": "amorphous In–Ga–Zn oxide (In:Ga:Zn = 1:3:2)", "defect": "an oxygen vacancy", "method": "Plane-wave PAW DFT in VASP 6.6.1, with the potentials In_d, Ga_d_GW, Zn, O and H, at 450 eV, in a periodic amorphous cell of about 72 metal atoms, made self-consistent at the one k-point (¼, ¼, ¼). Each run begins with a rough one in PBEsol, which in a charged cell gives a BRMIX warning, as it starts from neutral atoms. Every run is a single point at a structure that r²SCAN relaxed in our DFT code, in a cell that a learned potential had quenched. A defect's structure is a minimum from a search about one site. It needn't be the lowest there, nor its charge the stable one. The cell has one defect for about 100 O, and a uniform background cancels any charge. Its O are matched to the perfect film's by the least movement, which also names any vacant site, and a distance from the defect is from the nearest of that site and its H. The O K edge is the absorption of X-rays by one O's 1s electron, in the dipole approximation, as the mean of three polarisations. The cell is made self-consistent, without spin, with a whole 1s electron or half of one taken from that O and from the cell, in the meta-GGA r²SCAN or LAK. With that density held, the empty levels are found at four special k-points. A line's energy is its level, plus the cost in total energy of the whole hole in the same functional, plus one constant for each method, which puts crystalline ZnO's highest peak at 537.6 eV, the median of seven published spectra, which span 1.1 eV. Lines are Gaussians, 1 eV wide at half height, and there are no vibrations or excitations of a second electron. Everything is for 528 to 548 eV. The edge is where the cross-section first reaches 0.25 Mb, the mean energy is weighted by it, and a peak is a maximum that stands out by 3% of the highest. An initial-state shift is the depth of r²SCAN's 1s level with no hole, less the mean in the perfect cell. For that, the levels of the half of the atoms that lie furthest from the defect are aligned with the perfect cell's. The O is the hydroxyl's, or at a vacancy the one within 4 Å whose level the vacancy changes most, up or down. It's compared with the O at the same site of the perfect film. A film's spectrum would be the mean over all its O. In, Ga and Zn count as bonded to O within 2.65, 2.35 and 2.5 Å, and to H within 2.45, 2.2 and 2.25, and H to O within 1.3.", "film's_making": "The film is modelled by 8 cubic, periodic and stoichiometric cells of 168 atoms, with no surface and no hydrogen of their own. A learned potential cooled each from a melt, at 10 K/ps from 1,900 to 700 K, at no pressure. r²SCAN relaxed the cells to zero pressure, though a cube keeps a shear stress of about 1 GPa, and aged them: it put a vacancy (neutral, and +2) or a proton at each O, or a hydride beside each metal atom, relaxed, undid that and relaxed again, and kept any form that was over 0.04 eV lower with no O–O or metal–metal bond. A wider search can still find lower ones. A sputtered or ALD film isn't made so, and its structure may differ.", "known_errors": "At three sites in r²SCAN with a whole hole, a 3×3×3 mesh in place of the four k-points changed the cross-section by 1% on average, and moved the edge and peaks by at most 0.1 eV, though a faint peak can come or go. No larger cell was tried, and no second code has repeated a spectrum.", "lab_check": "Six measured peaks of crystalline β-Ga₂O₃, In₂O₃ and Mg(OH)₂ were compared with our nearest ones. On the scale that we had fixed beforehand, from the highest peaks of ZnO and MgO, r²SCAN's with a whole hole were 1.0 eV off on average, or 30% of the peaks' spacing, which misses our bar of 15%. That matched different peaks of MgO, so after seeing the spectra we set the scale here on ZnO alone. On it the miss is 0.5 eV (15%) with a whole hole in either functional, which is no fresh test. Half a hole does as well on the oxides, but gives no separate first peak in the hydroxide. The heights weren't checked, and we found no measured spectrum of a film like these or of a defect.", "series": "O K edges: oxygen vacancies in amorphous In–Ga–Zn oxide (In:Ga:Zn = 1:3:2)", "cell": {"name": "cell 1, site 145", "atoms_with_no_defect": "In12 Ga36 Zn24 O96", "side_Å": 12.82, "film's_density_g/cm³": 5.48}, "charge": "0", "metals_about_the_vacant_site_in_the_perfect_film": "In2Ga", "atoms_within_4_Å_of_the_defect_or_described_below,_by_their_numbers_in_this_cell,_xyz_in_Å": "the vacant site: 0.00 0.00 0.00; Ga 39: 0.43 -0.25 -1.51; In 3: 1.39 0.15 0.98; In 10: -1.07 -1.78 0.80; O 81: -0.51 -0.20 2.16; O 126: -1.20 0.11 -2.31; Zn 56: -1.17 1.68 1.76; Ga 43: -2.48 0.54 -1.03; O 97: 1.18 -1.95 1.54; O 86: -2.28 1.74 0.28; O 111: 1.56 0.89 -2.40; O 143: 1.03 -1.91 -2.13; O 78: -2.87 -1.14 -0.34; O 76: 2.58 1.77 0.53; O 130: 0.36 2.80 2.06; O 104: -0.81 -3.47 -0.40; Ga 20: 0.70 -1.25 3.35; Zn 61: 1.40 3.36 0.55; O 149: 0.40 3.68 -1.04; O 92: 2.40 -0.04 3.02; Ga 42: 0.69 -3.62 -1.44; Zn 69: 3.38 1.06 -1.82", "about_this_form": ["A wider search in r²SCAN has since found a lower form at this site and charge."], "O": "atom 130", "is": "the most changed O within 4 Å", "neighbours_(and_how_many_O_each_metal_has)": "Ga at 1.83 Å (4 O), Zn at 1.92 Å (4 O), Zn at 1.92 Å (4 O)", "from_the_defect_Å": 3.5, "in_the_perfect_film": "Ga at 1.93 Å (4 O), Zn at 1.99 Å (4 O), Zn at 2.01 Å (4 O), In at 2.32 Å (5 O)", "moved_from_there_Å": 0.44, "initial-state_shift_in_r²SCAN_eV": -0.37, "of_which_the_change_from_the_perfect_film_eV": -0.96, "absorption_in_the_perfect_film": {"cross-section_in_Mb_at_every_0.5_eV_from_528_eV": {"r²SCAN, whole hole": "0.00 0.00 0.00 0.00 0.00 0.00 0.00 0.02 0.12 0.38 0.69 0.88 0.99 1.10 1.22 1.22 1.05 0.92 0.85 0.73 0.64 0.61 0.56 0.48 0.46 0.49 0.43 0.33 0.32 0.35 0.33 0.32 0.34 0.35 0.37 0.41 0.42 0.37 0.32 0.30 0.29", "r²SCAN, half a hole": "0.00 0.00 0.00 0.00 0.00 0.00 0.02 0.07 0.17 0.33 0.51 0.71 0.87 1.10 1.30 1.33 1.25 1.14 1.03 0.97 0.95 0.89 0.75 0.64 0.68 0.65 0.50 0.44 0.45 0.42 0.39 0.41 0.40 0.41 0.47 0.51 0.46 0.39 0.36 0.33 0.33", "LAK, whole hole": "0.00 0.00 0.00 0.00 0.00 0.00 0.00 0.03 0.15 0.43 0.71 0.89 1.03 1.15 1.21 1.12 0.93 0.85 0.81 0.69 0.61 0.58 0.53 0.45 0.43 0.47 0.42 0.33 0.33 0.34 0.31 0.32 0.34 0.35 0.37 0.40 0.40 0.36 0.31 0.30 0.29"}, "peaks_in_eV_(and_Mb)": {"r²SCAN, whole hole": "535.2 (1.25), 540.5 (0.49), 545.8 (0.43)", "r²SCAN, half a hole": "535.3 (1.34), 540.2 (0.69), 545.5 (0.51)", "LAK, whole hole": "535.0 (1.21), 540.5 (0.47), 545.7 (0.41)"}, "edge_eV": {"r²SCAN, whole hole": 532.29, "r²SCAN, half a hole": 532.26, "LAK, whole hole": 532.2}, "mean_energy_eV": {"r²SCAN, whole hole": 538.37, "r²SCAN, half a hole": 538.65, "LAK, whole hole": 538.3}}, "absorption_with_the_defect": {"cross-section_in_Mb_at_every_0.5_eV_from_528_eV": {"r²SCAN, whole hole": "0.00 0.00 0.00 0.00 0.00 0.01 0.03 0.08 0.15 0.32 0.62 0.81 0.79 0.88 0.93 0.87 0.93 1.00 0.95 0.89 0.84 0.69 0.52 0.44 0.42 0.43 0.44 0.47 0.51 0.47 0.40 0.37 0.38 0.44 0.48 0.47 0.40 0.35 0.33 0.31 0.30", "r²SCAN, half a hole": "0.00 0.00 0.00 0.00 0.01 0.03 0.07 0.11 0.17 0.32 0.53 0.64 0.69 0.79 0.86 0.89 1.03 1.10 1.08 1.12 1.12 0.92 0.72 0.61 0.57 0.56 0.58 0.63 0.61 0.53 0.46 0.45 0.50 0.57 0.59 0.53 0.46 0.42 0.38 0.35 0.34", "LAK, whole hole": "0.00 0.00 0.00 0.00 0.00 0.01 0.04 0.09 0.18 0.37 0.67 0.81 0.84 0.91 0.86 0.82 0.90 0.95 0.90 0.84 0.79 0.64 0.48 0.41 0.40 0.42 0.43 0.47 0.48 0.43 0.38 0.36 0.38 0.44 0.47 0.45 0.39 0.35 0.33 0.30 0.28"}, "peaks_in_eV_(and_Mb)": {"r²SCAN, whole hole": "534.9 (0.93), 536.5 (1.00), 542.0 (0.51), 545.1 (0.49)", "r²SCAN, half a hole": "537.7 (1.14), 541.6 (0.63), 544.8 (0.59)", "LAK, whole hole": "534.6 (0.91), 536.4 (0.95), 541.9 (0.49), 545.1 (0.47)"}, "edge_eV": {"r²SCAN, whole hole": 532.34, "r²SCAN, half a hole": 532.31, "LAK, whole hole": 532.24}, "mean_energy_eV": {"r²SCAN, whole hole": 538.76, "r²SCAN, half a hole": 539.11, "LAK, whole hole": 538.69}}, "change_from_the_perfect_film_eV": {"edge": {"r²SCAN, whole hole": 0.05, "r²SCAN, half a hole": 0.05, "LAK, whole hole": 0.04}, "mean energy": {"r²SCAN, whole hole": 0.4, "r²SCAN, half a hole": 0.46, "LAK, whole hole": 0.38}}, "run_times": ["r²SCAN ground state, with core levels and field gradients, in VASP, 2 runs (167 to 168 atoms): 534 to 764 s each on 16 vCPUs (AMD EPYC, Intel Xeon).", "r²SCAN single point with a core hole, and its absorption at that density, in VASP, 2 runs (167 to 168 atoms): 1,532 to 1,708 s each on 16 vCPUs (AMD EPYC, Intel Xeon).", "r²SCAN single point with half a core hole, and its absorption at that density, in VASP, 2 runs (167 to 168 atoms): 1,511 to 2,043 s each on 16 vCPUs (AMD EPYC, Intel Xeon).", "LAK single point with a core hole, and its absorption at that density, in VASP, 2 runs (167 to 168 atoms): 2,153 to 2,215 s each on 16 vCPUs (AMD EPYC, Intel Xeon).", "LAK ground state, with core levels and field gradients, in VASP, 2 runs (167 to 168 atoms): 677 to 886 s each on 16 vCPUs (AMD EPYC, Intel Xeon)."]}